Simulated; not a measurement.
{"formula": "BaIn6", "space_group": "Cmcm", "property": "electric field gradients and quadrupole couplings", "method": {"name": "r²SCAN", "program": "dft", "known_error": "In our tests on 74 crystals, 83 quadrupole couplings of various elements lay typically 10% from the measured ones, and within 25% four times in five, though small ones can be far off."}, "notes": ["The gradients are for atoms at rest. Vzz is the tensor's principal value of largest size. A coupling is the size of eQVzz/h, for the isotope's tabulated quadrupole moment Q (Stone, IAEA, INDC(NDS)-0833, 2021). A site's number counts its element's sites in the structure's order.", "Spin–orbit coupling is left out, which can move the gradients at and beside In. In our tests it moved some heavy elements' by next to nothing, and Bi's in Bi₂Se₃ by over half."], "caution": "Some of these results are doubtful; see the notes after them.", "structure": {"cell": {"a": 9.685, "b": 9.634, "c": 9.027}, "sites": [["Ba", "4c", 0, 0.1529, 0.25], ["In", "8f", 0, 0.3708, 0.5913], ["In", "16h", 0.2156, 0.1259, 0.5896]], "relaxed_in": "r²SCAN", "starting_structure": "a calculated one from the Open Quantum Materials Database"}, "values": {"sites": {"Ba": {"Vzz_1e21_V_per_m2": -2.86, "asymmetry": 0.51, "isotope": "137Ba", "quadrupole_coupling_size_MHz": 16.3, "highest_NQR_line_MHz": 8.53}, "In1": {"Vzz_1e21_V_per_m2": -10.6, "asymmetry": 0.67, "Vzz_axis": "towards a neighbouring In", "isotope": "115In", "quadrupole_coupling_size_MHz": 199, "highest_NQR_line_MHz": 31.9}, "In2": {"Vzz_1e21_V_per_m2": 10.7, "asymmetry": 0.52, "Vzz_axis": "at 84° to its shortest bond (to In)", "isotope": "115In", "quadrupole_coupling_size_MHz": 200, "highest_NQR_line_MHz": 32.5}}}, "ground_state": {"method": "r²SCAN", "program": "dft", "energy_above_hull_meV_per_atom": 38, "magnetic_order": "none"}, "notes_on_the_results": {"notes": ["By Löwdin's projections, In1's p orbital along the axis of Vzz holds 0.73 electrons, and the two across it 0.58 each on average; In2's p orbital along the axis of Vzz holds 0.57 electrons, and the two across it 0.71 each on average. These counts move charge from anions to cations, so they compare only between sites with like neighbours, and to about 0.03 electron. In our tests an imbalance of under 0.2 electron followed the gradient poorly.", "At Ba, a coarser mesh of k-points may change the gradient by up to a quarter, or by 0.04 × 10²¹ V/m² where it is small.", "The remaining notes are on the crystal's structure and ground state.", "The crystal's relaxation began in space group C2/c with 14 atoms in the primitive cell, and ended within 0.03 Å of the higher symmetry of space group Cmcm."]}, "run_times": {"this_property": ["r²SCAN single point with electric field gradients, 2 runs (14 atoms): 19 s (200 k-points) and 53 s (500 k-points) on 16 vCPUs (Intel Xeon).", "r²SCAN single point (14 atoms, 200 k-points): 27 s on 16 vCPUs (Intel Xeon).", "Together these used 26 vCPU-minutes."]}}